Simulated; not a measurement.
{"property": "capture of carriers at a defect's level", "host": "bixbyite Sc₂O₃", "formula": "Sc2O3", "space_group": "Ia-3", "defect": "Al on a site of Sc", "symbol": "Al_Sc", "level": "(+1/0)", "lies_on": "site 2 of Sc's 2 kinds (6 O at a mean 2.12 Å in the crystal)", "method": "Every value is calculated by DFT, and not measured, in our plane-wave PAW DFT code. Each is under its method's name: the screened hybrid HSE06; DD-r²SCAN, which is r²SCAN with a share of 1/ε∞ = 0.235 of unscreened exact exchange; the middle-range hybrid HISS; or plain r²SCAN, whose gap is too narrow. The cell has 160 sites, on r²SCAN's lattice, with one mean-value k-point and smooth cutoffs centred on 510 eV (HSE06 and HISS) and 540 eV (DD-r²SCAN and r²SCAN). Each charge's start came from a search of many sites, shapes and spins in r²SCAN and HSE06, on an earlier build. HSE06 relaxed those starts. To find two states that a downhill path joins, one charge's structure is then given the other charge and relaxed. Each method relaxed both states at those spins, and followed each along the line through the minima, with closed shells kept unpolarised. Lower electronic states were searched for at both minima's structures, and not at the other points. The points take a looser SCF tolerance than the default, which moved a test's energy by under 0.2 meV. Where the carrier leaves its orbital on the defect, the difference of the two curves is extended as a straight line. Levels have Kumagai and Oba's correction (Phys. Rev. B 89, 195205), and count from that method's own band edges. The ions beyond the cell are added, as a second vibration that a point charge displaces, to the relaxation energies, Huang–Rhys factors, light, barriers and cross-sections. Cross-sections follow Alkauskas, Yan and Van de Walle (Phys. Rev. B 90, 075202), on each method's anharmonic curves. All take HSE06's electron–phonon coupling with the bands within 26 meV of the edge, uncorrected for the cell's charge, and a point charge's Sommerfeld factor at HSE06's harmonic mean mass. That analysis is by our own code. There is no spin–orbit coupling, dispersion term, vibrational entropy or narrowing of the gap by vibrations.", "lab_check": {"result": "This kind missed most of the marks that were set before it was compared with measurements. Only its levels passed. The figures are HSE06's, mostly for Si, Ge and GaN, and no gate oxide or silicon nitride was checked.", "levels": "Passed in HSE06 and DD-r²SCAN, and missed in the other two. 55 of 57 were found, and missed by 0.13 eV on average (10% of the gap), and by up to 0.67. DD-r²SCAN's missed by 0.13, HISS's by 0.18 and r²SCAN's by 0.28. Differences within a host missed by 0.14 eV, which is 90% of their mean size, though those over 0.2 eV had the right sign in 93% of pairs. The only three in oxides (Ga₂O₃ and ZnO) were all about 0.4 eV too shallow (34 to 71% of their depth). HSE06's gaps of GaN and AlN are 8% too narrow, and the other hybrids' 5 to 16% too wide. Oxides' gaps may be further off.", "relaxation_energies": "Missed. 20 were too large by 0.17 eV on average (53% of the measured mean), as an offset and not a factor, and the other hybrids' were larger still. In GaN about 0.07 eV of that comes from how the measured ones are defined. Changes within a host were good to 28%, and those over 0.1 eV had the right sign in 96% of pairs. Ten phonon energies were 37% too low, largely as they leave out the ions beyond the cell.", "light": "Missed. All 16 energies were too low, by 0.45 eV on average (17%; DD-r²SCAN's missed by 12% and HISS's by 11%) and by up to 1.3 in ZnO, though changes over 0.2 eV within a host all had the right sign. Ten widths in GaN were within 11% on average, but their order was unreliable.", "cross_sections": "Missed badly. 30 of 44 got a value. The 16 that release under three times their relaxation energy were off by a median factor of 10, and by up to 10⁵. The other 14 were off by a median factor of about 6,000, and by up to 10¹⁰ or more, nearly all too low, as were all 7 at attractive centres.", "barriers": "Missed. The cross-sections' own had a value for only 11, which missed by 0.02 eV on average, or as much as their size. Of the 16 classical barriers on the curves, 8 were under 0.1 eV, and the rest were 0.12 to 2.3 eV. So a high barrier or a small cross-section here doesn't show that the real capture is slow."}, "known_error": "A random sample, of 69 levels of 25 defects, was repeated in HSE06 in a cell about twice as large, at one k-point. In gaps over 2 eV the levels moved by 0.3% of the gap on average, the relaxation energies by 1.5% of their mean and the barriers by 5% of theirs. In narrower gaps those were 1.3%, 7% and 27%, the last mostly in a few cases. Cross-sections typically moved under twofold, but at worst by over 10⁵ (in Ge). By the later, fuller set of those repeats, about one in nine distances between the minima, and one in seven Huang–Rhys factors, moved by 10% or more. Searching 26 crossings in all coordinates changed their barriers by about 20% of their mean, and lowered 5 by over 0.1 eV. In a small cell, VASP's HSE06 repeated 172 sums of the two relaxation energies to 0.3% of their mean in the wider gaps, and to 0.5% in the narrower. In one more it ended in another electronic state, and was 55% higher. A barrier that rests on an extended curve is rough. Searching 61 defects again, with three times the random moves, found a lower state at 7 of their 183 stable charges (4%).", "definitions": "Q is the mass-weighted distance along the straight line from the higher charge's minimum (x = 0) to the lower's (x = 1). A charge's relaxation energy is its energy at the other's structure above its own minimum. Its phonon energy is from the cell's curvature along Q about that minimum, and its Huang–Rhys factor counts the phonons in its relaxation. A barrier on the curves is the least classical energy at which the two states meet, with the carrier at its band's edge. Tunnelling or a crossing off the line can make a real activation energy far lower, and a repulsive centre's field adds to it. Marcus's is (released − λ)²/4λ, for the mean relaxation energy λ, where the two are within twofold. A capture is inverted if it releases more than the final charge's relaxation energy. Light's energies are vertical ones, between the level and that band's edge. They're given where they lie in the gap and both charges keep the carrier on the defect, and don't show that it glows. A width is at half height, for a Gaussian. It takes one vibration along the line for all those in the cell, and so is narrower than they would give wherever soft and stiff ones both take part. A cross-section is for direct capture by many phonons alone, into one final structure, and is the coefficient over √(3kT/m), with the density-of-states mass. It leaves out capture through excited or hydrogen-like states, other vibrations, Auger capture and light, so a real one can be far larger. The carrier is taken to be in its band, though many oxides trap holes by themselves. A host's atom between the sites, with an empty site beside it, has sometimes just swung aside by about 1 Å, with its bonds whole. A small v is a vacancy.", "notes_with_values_in_HSE06_unless_they_name_another_method": ["Some of these results are doubtful; see the notes after them."], "band_gap_eV": {"HSE06": 5.71, "DD-r²SCAN": 6.71, "HISS": 6.65, "r²SCAN": 4.44}, "level_above_valence_band_eV": {"HSE06": 0.73, "DD-r²SCAN": 1.3, "HISS": 1.26, "r²SCAN": 0.11}, "distance_between_the_minima_u½Å": {"HSE06": 2.76, "DD-r²SCAN": 2.82, "HISS": 2.84, "r²SCAN": 2.51}, "longest_move_of_an_atom_Å": {"HSE06": 0.4, "DD-r²SCAN": 0.41, "HISS": 0.41, "r²SCAN": 0.37}, "part_of_each_relaxation_energy_from_ions_beyond_the_cell_eV": 0.29, "states": [{"charge": 1, "net_spin_μB": 1, "structure_in_HSE06": "One Al lies on a 6-fold site of Sc, with 5 O at 1.82 to 2.02 Å.", "relaxation_is_a_rough_one_from_an_extended_curve_in": "HSE06, DD-r²SCAN, HISS and r²SCAN", "relaxation_energy_eV": {"HSE06": 1.2, "DD-r²SCAN": 1.49, "HISS": 1.69, "r²SCAN": 0.75}, "phonon_energy_meV": {"HSE06": 38, "DD-r²SCAN": 41, "HISS": 42, "r²SCAN": 32}, "Huang_Rhys_factor": {"HSE06": 27.0, "DD-r²SCAN": 33.0, "HISS": 37.0, "r²SCAN": 18.0}}, {"charge": 0, "net_spin_μB": 0, "structure_in_HSE06": "One Al lies on a 6-fold site of Sc, with 6 O at 1.93 to 2.09 Å.", "relaxation_energy_eV": {"HSE06": 1.4, "DD-r²SCAN": 1.48, "HISS": 1.55, "r²SCAN": 1.12}, "phonon_energy_meV": {"HSE06": 39, "DD-r²SCAN": 40, "HISS": 40, "r²SCAN": 37}, "Huang_Rhys_factor": {"HSE06": 32.0, "DD-r²SCAN": 34.0, "HISS": 35.0, "r²SCAN": 26.0}}], "electron_capture": {"reaction": "Al_Sc(+1) + e⁻ → Al_Sc(0)", "centre": "attractive", "energy_released_eV": {"HSE06": 4.98, "DD-r²SCAN": 5.41, "HISS": 5.4, "r²SCAN": 4.33}, "barrier_rests_on_an_extended_curve_in": "r²SCAN", "barrier_on_the_curves_eV": {"HSE06": "over 2.5", "DD-r²SCAN": "over 2.5", "HISS": "over 2.5", "r²SCAN": "over 2.5"}, "Marcus's_barrier_eV": {"HSE06": "over 2.5", "DD-r²SCAN": "over 2.5", "HISS": 2.2, "r²SCAN": "over 2.5"}, "emitted_light_eV": {"HSE06": 3.58, "DD-r²SCAN": 3.93, "HISS": 3.84, "r²SCAN": 3.21}, "its_width_at_0_K_eV": {"HSE06": 0.58, "DD-r²SCAN": 0.58, "HISS": 0.6, "r²SCAN": 0.54}, "doubts_on_the_cross_section": "In HSE06 the capture releases over three times its relaxation energy, where one vibration gives far too little, and other routes usually take over. An attractive centre often captures much faster through its hydrogen-like states.", "direct_multiphonon_cross_section_at_300_K_cm²": {"HSE06": "under 1e-24", "DD-r²SCAN": "under 1e-24", "HISS": "under 1e-24", "r²SCAN": "under 1e-24"}, "in_HSE06": {"coupling_eV_per_u½Å": 0.0041, "coupling_taken_at": "Al_Sc(+1)", "Sommerfeld_factor_at_300_K": 11.0}}, "hole_capture": {"reaction": "Al_Sc(0) + h⁺ → Al_Sc(+1)", "centre": "neutral", "energy_released_eV": {"HSE06": 0.73, "DD-r²SCAN": 1.3, "HISS": 1.26, "r²SCAN": 0.11}, "barrier_rests_on_an_extended_curve_in": "HSE06, DD-r²SCAN, HISS and r²SCAN", "barrier_on_the_curves_eV": {"HSE06": 0.07, "DD-r²SCAN": 0.01, "HISS": 0.03}, "Marcus's_barrier_eV": {"HSE06": 0.06, "DD-r²SCAN": 0.01, "HISS": 0.02, "r²SCAN": 0.18}, "absorbed_light_that_frees_the_carrier_eV": {"HSE06": 2.12, "DD-r²SCAN": 2.79, "HISS": 2.81, "r²SCAN": 1.23}, "doubts_on_the_cross_section": "A value over 6.2e-15 cm² passes what s-wave scattering allows at 300 K, so it only shows that the capture is very fast.", "direct_multiphonon_cross_section_at_300_K_cm²": {"HSE06": 2e-15, "DD-r²SCAN": 1.4e-14, "HISS": 5.2e-15, "r²SCAN": 3.9e-17}, "its_range_among_the_hybrids_in_decades": 0.8, "in_HSE06": {"coupling_eV_per_u½Å": 0.02, "coupling_taken_at": "Al_Sc(+1)", "Sommerfeld_factor_at_300_K": 1.0, "coefficient_at_300_K_cm³_per_s": 8.7e-09, "cross_section_cm²": {"150 K": 1.7e-15, "450 K": 2.2e-15}, "its_activation_energy_near_300_K_eV": 0.01}}, "agreement_between_methods": {"the_level_lies": {"in the gap's lower half": "HSE06, DD-r²SCAN, HISS and r²SCAN"}, "the_lower_barrier_on_the_curves_is": {"the hole's": "HSE06, DD-r²SCAN, HISS and r²SCAN"}, "the_electron's_capture_is": {"inverted": "HSE06, DD-r²SCAN, HISS and r²SCAN"}, "the_hole's_capture_is": {"not inverted": "HSE06, DD-r²SCAN, HISS and r²SCAN"}, "range_of_λ_among_the_hybrids_as_percent_of_its_mean": 22}, "atoms_in_HSE06": {"orbital_that_takes_the_carrier": "By Löwdin's projections at x = 0.5 and one k-point, which can make like atoms differ, it has 56% on O6 (mostly p), 10% on O2 (mostly p), 8% on O7 (mostly p) and 7% on O3 (mostly p), and 3% on the half of the atoms that is furthest from the defect.", "bonds_and_near_distances_that_change_most_Å_from_+1_to_0": ["O6–Al1 2.695 → 2.087", "Sc3–O4 2.229 → 2.103", "O1–Al1 1.815 → 1.934", "Sc2–O6 2.198 → 2.082", "Sc4–O2 2.218 → 2.103", "Sc1–O2 2.271 → 2.169"], "columns": "atom | place at x = 0, in Å from the defect's middle | move to x = 1, in Å | moments at x = 0 and 1, in μB | Bader charges likewise", "nearest_atoms": ["Al1 | 0.00 0.00 0.00 | -0.11 0.14 0.11 | 0.00 0.00 | 2.57 2.58", "O1 | 1.36 -0.78 -0.92 | -0.07 0.05 0.03 | 0.00 0.00 | -1.54 -1.52", "O2 | -0.74 1.35 -1.12 | -0.01 0.03 -0.18 | 0.05 0.00 | -1.52 -1.52", "O3 | 1.17 1.03 1.11 | 0.12 -0.01 0.00 | 0.04 0.00 | -1.51 -1.52", "O4 | -0.76 -0.96 1.47 | 0.02 -0.13 0.05 | 0.03 0.00 | -1.53 -1.52", "O5 | -1.22 -1.22 -1.05 | -0.06 0.05 0.04 | 0.00 0.00 | -1.49 -1.48", "O6 | -1.46 1.77 1.41 | 0.19 -0.31 -0.18 | 0.73 0.00 | -0.91 -1.48", "Sc1 | -2.22 0.12 -2.32 | 0.01 0.04 0.00 | 0.00 0.00 | 2.16 2.15", "Sc2 | -2.25 0.10 2.61 | 0.03 0.03 -0.07 | 0.00 0.00 | 2.15 2.15", "Sc3 | 0.24 -2.64 2.55 | -0.01 -0.01 0.00 | 0.00 0.00 | 2.15 2.14", "Sc4 | 0.24 2.94 -2.32 | -0.01 0.00 -0.01 | 0.00 0.00 | 2.15 2.14", "O7 | -3.15 3.64 1.28 | -0.01 0.02 0.00 | 0.10 0.00 | -1.38 -1.43"]}, "curves_in_HSE06": {"columns": "x | Q in u½Å | the cell's energy in eV above its own minimum, of Al_Sc(+1) | of Al_Sc(0). Brackets mark a point that the curve leaves out, as one charge's electrons are changing their state there or before it, and a dash one that wasn't obtained.", "points": ["-1.29 | -3.55 | 2.603 | 6.298", "-0.96 | -2.64 | 1.407 | 4.482", "-0.64 | -1.77 | 0.612 | 3.072", "-0.34 | -0.93 | 0.163 | 2.002", "0.00 | 0.00 | 0.000 | 1.113", "0.25 | 0.69 | 0.080 | 0.633", "0.50 | 1.38 | 0.293 | 0.291", "0.75 | 2.07 | 0.573 | 0.077", "1.00 | 2.76 | (0.740) | 0.000", "1.34 | 3.71 | (0.937) | 0.198", "1.57 | 4.35 | (1.398) | 0.671", "1.77 | 4.90 | (2.196) | 1.483", "1.95 | 5.37 | – | 2.695"]}, "host_crystal": {"primitive_cell_Å": ["4.9169 4.9169 4.9169", "4.9169 -4.9169 -4.9169", "-4.9169 4.9169 -4.9169"], "supercell_matrix": [[1, 2, 1], [-2, -1, -1], [-1, 0, 1]], "nearest_image_Å": 13.9, "means_over_directions_in_r²SCAN": {"optical_permittivity": 4.26, "static_permittivity": 15.6, "mean_longitudinal_optical_phonon_meV": 87}, "masses_of_one_band_and_valley_in_HSE06": {"electron": {"density_of_states": 1.1, "harmonic_mean": 1.1}, "hole": {"density_of_states": 6.8, "harmonic_mean": 1.6}}}, "notes_on_the_results": {"notes_with_values_in_HSE06_unless_they_name_another_method": ["This Al_Sc(0) lies 0.23 eV above the lowest that was found at that charge, which lies on site 1 of Sc's 2 kinds (6 O at a mean 2.12 Å in the crystal). The level between the two charges' lowest states, which needs a change of site, is at 0.50 eV from the valence band's edge."]}, "run_times": ["HSE06 relaxation and search for lower electronic states in our DFT code, 4 runs (160 atoms): 25 to 66 s each on one H100.", "HSE06 in our DFT code: both charges' relaxations, the points of both curves, and the searches for lower electronic states (160 atoms): 203 s on one H100.", "HSE06 relaxation of the perfect supercell, and band edges in the primitive cell, in our DFT code (160 atoms): 14 s on one H100.", "HSE06 electron–phonon couplings with the band edges in our DFT code (160 atoms): 110 s on one H100.", "DD-r²SCAN in our DFT code: both charges' relaxations, the points of both curves, and the searches for lower electronic states (160 atoms): 260 s on one H100.", "DD-r²SCAN relaxation of the perfect supercell, and band edges in the primitive cell, in our DFT code (160 atoms): 17 s on one H100.", "HISS in our DFT code: both charges' relaxations, the points of both curves, and the searches for lower electronic states (160 atoms): 290 s on one H100.", "HISS relaxation of the perfect supercell, and band edges in the primitive cell, in our DFT code (160 atoms): 27 s on one H100.", "r²SCAN in our DFT code: both charges' relaxations, the points of both curves, and the searches for lower electronic states (160 atoms): 1,159 s on 32 vCPUs (AMD EPYC 9755).", "r²SCAN relaxation of the perfect supercell, and band edges in the primitive cell, in our DFT code (160 atoms): 42 s on 32 vCPUs (AMD EPYC)."]}